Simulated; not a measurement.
{"formula": "CrNi15Sn4", "space_group": "P4/mmm", "property": "magnetic ground state among collinear orders", "method": {"name": "r²SCAN", "program": "dft", "known_error": "On metals of V to Ni other than oxides and halides in our tests, it told rightly whether a magnet has a net moment or is an antiferromagnet in 82 of 96, made strong magnets' net moments 14% too large on average, and gave moments to 13 of 22 that have no magnetic order. Its competing phases and elements may have used any of our builds. Put on one zero, their energies agreed within 0.13 meV per atom in nine of ten, but about one magnetic run in fifty ended in another state."}, "notes": ["The moments are spins alone, and a site's is that within a sphere whose radius is about 0.4 of its atom's shortest bond.", "A label such as Ni1 counts that element's sites, in the structure's order.", "The values with spin–orbit coupling rest on a further run, with no atom moved and the spins started along c. All the others leave it out.", "The polarisation is averaged over about 0.1 eV.", "Moments that are too large can reverse the polarisation's sign, as they do in iron.", "r²SCAN puts the magnetic metals Cr, Fe and Co too low in energy beside many of their compounds, so one that has been made can seem unstable, most of all where that element is among its competing phases.", "In our tests r²SCAN made most magnetic metals' net moments too large, a few by over half. A weak moment can be several times too large, and even a large one may not be real."], "caution": "Some of these results are doubtful; see the notes after them.", "values": {"magnetic_order": "ferromagnetic", "kind_of_order_is_decided_in_this_method": false, "net_moment_μB_per_formula_unit": 1.6, "magnetisation_T": 0.076, "site_moments_μB": {"Cr": 2.33, "Ni1": -0.23, "Ni3": -0.06, "Ni5": -0.1}, "spin_polarisation_at_fermi_level_percent": 51, "with_spin_orbit": {"sizes_of_spin_moments_μB": {"Cr": 2.33, "Ni": {"from": 0.02, "to": 0.24}}, "net_spin_moment_μB_per_formula_unit": 1.54}, "without_it_on_the_same_k_points": {"sizes_of_spin_moments_μB": {"Cr": 2.33, "Ni": {"from": 0.02, "to": 0.25}}, "net_spin_moment_μB_per_formula_unit": 1.51}, "list_of_orders": [{"order": "parallel spins", "energy_meV_per_magnetic_atom": 0}, {"order": "spins opposed in none of the Cr–Cr pairs at 3.67 Å and all at 18.18 Å", "energy_meV_per_magnetic_atom": 0.5}, {"order": "spins opposed in 1/4 of the Cr–Cr pairs at 3.67 Å and none at 18.18 Å", "energy_meV_per_magnetic_atom": 22}, {"order": "spins opposed in all of the Cr–Cr pairs at 3.67 Å and none at 18.18 Å", "energy_meV_per_magnetic_atom": 64}]}, "structure": {"cell": {"a": 3.666, "c": 18.184}, "sites": [["Cr", "1a", 0, 0, 0], ["Ni", "1c", 0.5, 0.5, 0], ["Ni", "2e", 0, 0.5, 0.5], ["Ni", "2h", 0.5, 0.5, 0.194], ["Ni", "2h", 0.5, 0.5, 0.3977], ["Ni", "4i", 0, 0.5, 0.0913], ["Ni", "4i", 0, 0.5, 0.2958], ["Sn", "2g", 0, 0, 0.1943], ["Sn", "2g", 0, 0, 0.3982]], "relaxed_in": "r²SCAN", "starting_structure": "a calculated one from the Alexandria database"}, "ground_state": {"method": "r²SCAN", "program": "dft", "energy_above_hull_meV_per_atom": 18}, "notes_on_the_results": {"notes": ["By their coarse meshes of k-points, the list's energies can be several meV off.", "The magnetic order is undecided, since the lowest states are too close to rank with confidence. One of them has opposed spins and no net moment, and the values are for another.", "This is the lowest state found from eight collinear starts. The list's distances and energies, per Cr, are from rougher runs with fewer k-points, on the structure relaxed from parallel spins. With the full k-points, and relaxed only where that promised a gain, the best other state lies 0.2 meV per Cr higher. The list leaves out further states, from +64 up."]}}